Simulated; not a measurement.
{"material": "Si₀.₅₉₃₇₅Ge₀.₄₀₆₂₅/Si on Si₀.₅Ge₀.₅(001)", "family": "junctions of silicon, germanium and tin", "design": {"substrate": "Si0.5Ge0.5", "face": "001", "first": "Si0.59375Ge0.40625", "second": "Si"}, "junction": "Si₀.₅₉₃₇₅Ge₀.₄₀₆₂₅/Si on Si₀.₅Ge₀.₅(001)", "substrate": "Si0.5Ge0.5", "face": "001", "method": "VASP. Each layer is strained to the substrate's lattice and relaxed in r²SCAN+rVV10. Its band edges are HSE06's, plus the shift that spin–orbit coupling gives the valence edge in r²SCAN. A superlattice of the two, relaxed in r²SCAN, lines them up. An alloy's conduction edge is the centre of its lowest unfolded valley. Its valence edge comes from the centre of its cell's three top levels, split again by the standard three-band formula, with its parents' calculated splitting under this strain and the cell's own strength of spin–orbit coupling.", "check_against_measurements": {"summary": "Against 19 measured junctions on (001), the barrier for holes missed by 0.10 eV on average, which passed narrowly. Most were measured by only one laboratory each, 17 have pure silicon as one side, and only three differ in tin, by up to 10%. The four barriers for electrons all join silicon to alloys with at most 35% germanium, so those in germanium-rich or tin alloys are unchecked, as are junctions of germanium with its tin alloys, the (110) face and the gaps.", "properties": {"barrier for holes": {"bar": "met", "least_change_taken_as_resolved": "0.2 eV"}, "barrier for electrons": {"bar": "missed, with only four measured junctions against the six needed, though those were 0.05 eV off on average", "least_change_taken_as_resolved": "0.2 eV"}}}, "limits": "The atoms are at rest and the interfaces abrupt. Each layer is taken as coherent and uniform, whether or not it could be grown so. This method's gaps are mostly too small, by up to about 0.3 eV in cubic III–V compounds, 0.5 in cubic II–VI ones and 0.9 in ZnO, so it can close a narrow gap that is really open. Against the centre of the top levels in cells of 256 atoms, in r²SCAN without spin–orbit coupling, an alloy's valence edge was mostly within 0.04 eV, but up to 0.12 too low in alloys of very unlike anions, whose highest, partly localised level lay up to 0.18 above it. The small cell also mixes the valleys, so the conduction edge can lie 0.3 eV above the cell's lowest level, and is then uncertain by about 0.1.", "definition": "A barrier is the step in energy that a carrier meets in passing from the first layer into the second, as the mean of the superlattice's two interfaces. For electrons it is the second layer's conduction edge less the first's, and for holes the first layer's valence edge less the second's.", "barriers_eV": {"HSE06": {"electrons": -0.339, "holes": 0.171}, "HSE06 with spin–orbit coupling": {"electrons": -0.339, "holes": 0.208}}, "alignment_as_calculated": "of type II, with electrons in the second layer and holes in the first, whose edges lie 0.59 eV apart", "first_layer": {"material": "Si0.59375Ge0.40625", "cell": "one special quasirandom structure of 32 atoms", "unstrained_a_by_Vegards_law_A": 5.521, "mean_strain_in_plane_percent": 0.36, "strain_along_growth_axis_percent": -0.57, "mean_tensile_stress_in_plane_GPa": 0.8, "mean_bond_lengths_A": {"Ge–Ge": 2.436, "Si–Ge": 2.4, "Si–Si": 2.361}, "band_gap_eV": {"HSE06": 0.962, "HSE06 with spin–orbit coupling": 0.924}, "HSE06_valleys_above_conduction_edge_eV": {"Δ": [0.12, 0.11, 0.0], "X": [0.22, 0.21, 0.12], "L": [0.61, 0.59, 0.61, 0.59], "Γ": [1.75]}, "splitting_of_top_two_valence_bands_from_its_parents_under_this_strain_eV": 0.034, "small_cells_own_highest_level_above_the_valence_edge_eV": -0.0, "structure_before_relaxing": {"cell_A": [[7.836, 0.0, 0.0], [0.0, 7.836, 0.0], [0.0, 0.0, 11.005]], "symbols": ["Ge", "Si", "Si", "Si", "Ge", "Ge", "Si", "Si", "Ge", "Si", "Si", "Si", "Si", "Si", "Si", "Ge", "Ge", "Si", "Ge", "Si", "Si", "Ge", "Ge", "Ge", "Si", "Si", "Si", "Ge", "Si", "Ge", "Ge", "Si"], "positions_A": [[0.0, 0.0, 0.688], [1.959, 0.0, 2.063], [1.959, 1.959, 3.439], [0.0, 1.959, 4.814], [0.0, 0.0, 6.19], [1.959, 0.0, 7.566], [1.959, 1.959, 8.941], [0.0, 1.959, 10.317], [0.0, 3.918, 0.688], [1.959, 3.918, 2.063], [1.959, 5.877, 3.439], [0.0, 5.877, 4.814], [0.0, 3.918, 6.19], [1.959, 3.918, 7.566], [1.959, 5.877, 8.941], [0.0, 5.877, 10.317], [3.918, 0.0, 0.688], [5.877, 0.0, 2.063], [5.877, 1.959, 3.439], [3.918, 1.959, 4.814], [3.918, 0.0, 6.19], [5.877, 0.0, 7.566], [5.877, 1.959, 8.941], [3.918, 1.959, 10.317], [3.918, 3.918, 0.688], [5.877, 3.918, 2.063], [5.877, 5.877, 3.439], [3.918, 5.877, 4.814], [3.918, 3.918, 6.19], [5.877, 3.918, 7.566], [5.877, 5.877, 8.941], [3.918, 5.877, 10.317]]}, "structure_after_relaxing": {"cell_A": [[7.836, 0.0, 0.0], [0.0, 7.836, 0.0], [0.0, 0.0, 10.979]], "symbols": ["Ge", "Si", "Si", "Si", "Ge", "Ge", "Si", "Si", "Ge", "Si", "Si", "Si", "Si", "Si", "Si", "Ge", "Ge", "Si", "Ge", "Si", "Si", "Ge", "Ge", "Ge", "Si", "Si", "Si", "Ge", "Si", "Ge", "Ge", "Si"], "positions_A": [[0.015, 0.027, 0.712], [1.955, 0.003, 2.115], [1.97, 1.967, 3.437], [0.033, 1.991, 4.786], [0.014, -0.008, 6.121], [1.986, 0.0, 7.568], [1.938, 1.991, 8.917], [0.03, 1.964, 10.289], [0.011, 3.893, 0.718], [1.983, 3.916, 2.089], [1.938, 5.87, 3.415], [0.009, 5.844, 4.765], [0.038, 3.924, 6.143], [1.957, 3.917, 7.539], [1.992, 5.844, 8.91], [0.034, 5.873, 10.281], [3.903, -0.031, 0.719], [5.881, -0.02, 2.084], [5.865, 1.971, 3.443], [3.884, 1.963, 4.815], [3.904, 0.025, 6.147], [5.851, 0.004, 7.515], [5.9, 1.968, 8.937], [3.887, 1.993, 10.317], [3.906, 3.947, 0.724], [5.852, 3.94, 2.058], [5.898, 5.866, 3.42], [3.91, 5.874, 4.793], [3.881, 3.893, 6.166], [5.881, 3.913, 7.485], [5.842, 5.867, 8.93], [3.884, 5.843, 10.31]]}}, "second_layer": {"material": "Si", "cell": "four atoms", "unstrained_a_by_Vegards_law_A": 5.432, "mean_strain_in_plane_percent": 2.01, "strain_along_growth_axis_percent": -1.54, "mean_tensile_stress_in_plane_GPa": 3.5, "mean_bond_lengths_A": {"Si–Si": 2.372}, "band_gap_eV": {"HSE06": 0.794, "HSE06 with spin–orbit coupling": 0.793}, "HSE06_valleys_above_conduction_edge_eV": {"Δ": [0.33, 0.33, -0.0], "X": [0.47, 0.47, 0.18], "L": [1.13, 1.13, 1.13, 1.13], "Γ": [2.26]}, "r2SCAN_splitting_of_top_two_valence_bands_eV": 0.239, "structure_before_relaxing": {"cell_A": [[3.918, 0.0, 0.0], [0.0, 3.918, 0.0], [0.0, 0.0, 5.332]], "symbols": ["Si", "Si", "Si", "Si"], "positions_A": [[0.0, 0.0, 0.666], [1.959, 0.0, 1.999], [1.959, 1.959, 3.332], [0.0, 1.959, 4.665]]}, "structure_after_relaxing": {"cell_A": [[3.918, 0.0, 0.0], [0.0, 3.918, 0.0], [0.0, 0.0, 5.348]], "symbols": ["Si", "Si", "Si", "Si"], "positions_A": [[-0.0, 0.0, 0.669], [1.959, -0.0, 2.006], [1.959, 1.959, 3.343], [0.0, 1.959, 4.68]]}}, "superlattice_before_relaxing": {"cell_A": [[7.836, 0.0, 0.0], [0.0, 7.836, 0.0], [0.0, 0.0, 32.514]], "symbols": ["Ge", "Si", "Si", "Si", "Ge", "Ge", "Si", "Si", "Ge", "Si", "Si", "Si", "Si", "Si", "Si", "Ge", "Ge", "Si", "Ge", "Si", "Si", "Ge", "Ge", "Ge", "Si", "Si", "Si", "Ge", "Si", "Ge", "Ge", "Si", "Ge", "Si", "Si", "Si", "Ge", "Si", "Si", "Si", "Ge", "Si", "Ge", "Si", "Si", "Si", "Si", "Ge", "Si", "Si", "Si", "Si", "Si", "Si", "Si", "Si", "Si", "Si", "Si", "Si", "Si", "Si", "Si", "Si", "Si", "Si", "Si", "Si", "Si", "Si", "Si", "Si", "Si", "Si", "Si", "Si", "Si", "Si", "Si", "Si", "Si", "Si", "Si", "Si", "Si", "Si", "Si", "Si", "Si", "Si", "Si", "Si", "Si", "Si", "Si", "Si"], "positions_A": [[0.015, 0.027, 0.712], [1.955, 0.003, 2.115], [1.97, 1.967, 3.437], [0.033, 1.991, 4.786], [0.014, 7.829, 6.121], [1.986, 0.0, 7.568], [1.938, 1.991, 8.917], [0.03, 1.964, 10.289], [0.011, 3.893, 0.718], [1.983, 3.916, 2.089], [1.938, 5.87, 3.415], [0.009, 5.844, 4.765], [0.038, 3.924, 6.143], [1.957, 3.917, 7.539], [1.992, 5.844, 8.91], [0.034, 5.873, 10.281], [3.903, 7.805, 0.719], [5.881, 7.816, 2.084], [5.865, 1.971, 3.443], [3.884, 1.963, 4.815], [3.904, 0.025, 6.147], [5.851, 0.004, 7.515], [5.9, 1.968, 8.937], [3.887, 1.993, 10.317], [3.906, 3.947, 0.724], [5.852, 3.94, 2.058], [5.898, 5.866, 3.42], [3.91, 5.874, 4.793], [3.881, 3.893, 6.166], [5.881, 3.913, 7.485], [5.842, 5.867, 8.93], [3.884, 5.843, 10.31], [0.015, 0.027, 11.691], [1.955, 0.003, 13.094], [1.97, 1.967, 14.416], [0.033, 1.991, 15.766], [0.011, 3.893, 11.697], [1.983, 3.916, 13.069], [1.938, 5.87, 14.394], [0.009, 5.844, 15.744], [3.903, 7.805, 11.698], [5.881, 7.816, 13.063], [5.865, 1.971, 14.422], [3.884, 1.963, 15.794], [3.906, 3.947, 11.703], [5.852, 3.94, 13.037], [5.898, 5.866, 14.399], [3.91, 5.874, 15.772], [0.0, 0.0, 17.137], [1.959, 0.0, 18.474], [1.959, 1.959, 19.812], [0.0, 1.959, 21.149], [0.0, 0.0, 22.486], [1.959, 0.0, 23.823], [1.959, 1.959, 25.16], [0.0, 1.959, 26.497], [0.0, 0.0, 27.834], [1.959, 0.0, 29.171], [1.959, 1.959, 30.508], [0.0, 1.959, 31.845], [0.0, 3.918, 17.137], [1.959, 3.918, 18.474], [1.959, 5.877, 19.812], [0.0, 5.877, 21.149], [0.0, 3.918, 22.486], [1.959, 3.918, 23.823], [1.959, 5.877, 25.16], [0.0, 5.877, 26.497], [0.0, 3.918, 27.834], [1.959, 3.918, 29.171], [1.959, 5.877, 30.508], [0.0, 5.877, 31.845], [3.918, 0.0, 17.137], [5.877, 0.0, 18.474], [5.877, 1.959, 19.812], [3.918, 1.959, 21.149], [3.918, 0.0, 22.486], [5.877, 0.0, 23.823], [5.877, 1.959, 25.16], [3.918, 1.959, 26.497], [3.918, 0.0, 27.834], [5.877, 0.0, 29.171], [5.877, 1.959, 30.508], [3.918, 1.959, 31.845], [3.918, 3.918, 17.137], [5.877, 3.918, 18.474], [5.877, 5.877, 19.812], [3.918, 5.877, 21.149], [3.918, 3.918, 22.486], [5.877, 3.918, 23.823], [5.877, 5.877, 25.16], [3.918, 5.877, 26.497], [3.918, 3.918, 27.834], [5.877, 3.918, 29.171], [5.877, 5.877, 30.508], [3.918, 5.877, 31.845]]}, "superlattice_after_relaxing": {"cell_A": [[7.836, 0.0, 0.0], [0.0, 7.836, 0.0], [0.0, 0.0, 32.514]], "symbols": ["Ge", "Si", "Si", "Si", "Ge", "Ge", "Si", "Si", "Ge", "Si", "Si", "Si", "Si", "Si", "Si", "Ge", "Ge", "Si", "Ge", "Si", "Si", "Ge", "Ge", "Ge", "Si", "Si", "Si", "Ge", "Si", "Ge", "Ge", "Si", "Ge", "Si", "Si", "Si", "Ge", "Si", "Si", "Si", "Ge", "Si", "Ge", "Si", "Si", "Si", "Si", "Ge", "Si", "Si", "Si", "Si", "Si", "Si", "Si", "Si", "Si", "Si", "Si", "Si", "Si", "Si", "Si", "Si", "Si", "Si", "Si", "Si", "Si", "Si", "Si", "Si", "Si", "Si", "Si", "Si", "Si", "Si", "Si", "Si", "Si", "Si", "Si", "Si", "Si", "Si", "Si", "Si", "Si", "Si", "Si", "Si", "Si", "Si", "Si", "Si"], "positions_A": [[-0.0, 0.001, 0.703], [1.955, 0.003, 2.096], [1.964, 1.967, 3.421], [0.036, 1.992, 4.785], [0.016, 7.826, 6.118], [1.987, -0.0, 7.568], [1.94, 1.992, 8.919], [0.033, 1.966, 10.295], [0.002, 3.917, 0.697], [1.985, 3.915, 2.065], [1.943, 5.869, 3.398], [0.012, 5.841, 4.753], [0.04, 3.926, 6.14], [1.957, 3.917, 7.538], [1.992, 5.842, 8.913], [0.035, 5.872, 10.288], [3.918, 7.831, 0.714], [5.882, 7.816, 2.094], [5.871, 1.974, 3.443], [3.881, 1.964, 4.804], [3.902, 0.027, 6.141], [5.85, 0.004, 7.513], [5.901, 1.968, 8.941], [3.887, 1.996, 10.326], [3.916, 3.921, 0.698], [5.852, 3.939, 2.054], [5.892, 5.863, 3.42], [3.905, 5.872, 4.79], [3.88, 3.891, 6.162], [5.881, 3.913, 7.483], [5.841, 5.866, 8.934], [3.882, 5.841, 10.319], [0.02, 0.028, 11.697], [1.956, 0.003, 13.11], [1.968, 1.963, 14.443], [0.021, 1.963, 15.787], [0.013, 3.892, 11.708], [1.979, 3.917, 13.094], [1.933, 5.875, 14.421], [-0.003, 5.874, 15.775], [3.899, 7.805, 11.705], [5.881, 7.816, 13.058], [5.866, 1.961, 14.425], [3.896, 1.958, 15.808], [3.905, 3.947, 11.723], [5.858, 3.94, 13.052], [5.904, 5.877, 14.402], [3.922, 5.879, 15.775], [0.002, -0.001, 17.117], [1.952, -0.001, 18.472], [1.953, 1.959, 19.81], [0.0, 1.959, 21.153], [-0.001, -0.001, 22.485], [1.959, -0.001, 23.82], [1.959, 1.958, 25.158], [-0.0, 1.957, 26.497], [-0.0, 0.001, 27.84], [1.965, 0.002, 29.173], [1.965, 1.961, 30.513], [-0.003, 1.959, 31.829], [0.001, 3.92, 17.124], [1.954, 3.92, 18.473], [1.957, 5.878, 19.811], [-0.002, 5.877, 21.147], [-0.001, 3.92, 22.486], [1.959, 3.919, 23.821], [1.959, 5.878, 25.159], [0.0, 5.879, 26.498], [-0.0, 3.917, 27.832], [1.96, 3.916, 29.168], [1.963, 5.874, 30.505], [0.003, 5.877, 31.83], [3.916, 0.019, 17.15], [5.884, 0.005, 18.468], [5.883, 1.959, 19.811], [3.918, 1.959, 21.142], [3.918, 0.0, 22.481], [5.876, -0.0, 23.821], [5.877, 1.958, 25.158], [3.918, 1.959, 26.494], [3.918, 0.0, 27.831], [5.871, -0.0, 29.175], [5.871, 1.962, 30.509], [3.921, 1.98, 31.858], [3.917, 3.9, 17.148], [5.882, 3.914, 18.47], [5.879, 5.878, 19.803], [3.92, 5.878, 21.143], [3.918, 3.918, 22.481], [5.877, 3.918, 23.822], [5.877, 5.878, 25.159], [3.918, 5.877, 26.495], [3.918, 3.918, 27.83], [5.876, 3.918, 29.168], [5.873, 5.874, 30.51], [3.915, 5.855, 31.85]]}, "run_times": ["r²SCAN+rVV10 relaxation of a strained layer in VASP, 2 runs (4 to 32 atoms): 91 to 1,004 s each on 16 vCPUs (AMD EPYC).", "r²SCAN and HSE06 levels of a strained layer in VASP, 2 runs (4 to 32 atoms): 33 to 1,061 s each on 16 vCPUs (AMD EPYC, Intel Xeon).", "r²SCAN levels of a strained layer, without and with spin–orbit coupling, in VASP, 2 runs (4 to 32 atoms): 32 to 471 s each on 16 vCPUs (AMD EPYC, Intel Xeon).", "r²SCAN relaxation of the superlattice in VASP (96 atoms): 804 s on 60 vCPUs (Intel Xeon)."]}